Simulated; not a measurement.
{"formula": "Ba3CoScO6", "space_group": "R-3c", "property": "relaxed structure and formation energy", "method": {"name": "r²SCAN+U (U = 2.3 eV on Co)", "program": "dft", "known_error": "On oxides and halides with a U in our tests, it missed measured formation enthalpies by 0.03 eV per atom and volumes by 1% on average. Its competing phases and elements may have used any of our builds. Put on one zero, their energies agreed within 0.13 meV per atom in nine of ten, but about one magnetic run in fifty ended in another state."}, "notes": ["A learned potential took the relaxation's first steps, and DFT finished it. No distortion of lower symmetry was looked for, except any that an order of spins or orbitals brings, so the crystal may be unstable against one.", "The hull is built from a list of measured and predicted phases of these elements, in the same method. Most of those were relaxed by a learned potential and then loosely by DFT, which in a few left the potential's cell as it was.", "The energies of the metals with a U, and of O₂, F₂ and Cl₂, each have a shift that is fitted to measured formation enthalpies.", "The formation energy is relative to bcc Ba, Co's fitted energy, hcp Sc (ferromagnetic in r²SCAN, unlike the real metal; the moments lower that metal by about 40 meV per Sc atom) and O₂'s fitted energy.", "Our list of phases has no other structure of this formula, so none was compared.", "In a compound of low-spin Fe, Co or Ni without moments, the gap in r²SCAN+U can be too wide as well as too narrow."], "structure": {"cell": {"a": 10.174, "c": 10.949}, "sites": [["Ba", "18e", 0.3665, 0, 0.25], ["Co", "6b", 0, 0, 0], ["Sc", "6a", 0, 0, 0.25], ["O", "36f", 0.0173, 0.159, 0.3858]], "relaxed_in": "r²SCAN+U (U = 2.3 eV on Co)", "before_relaxation": {"source": "a guess, made by putting other elements into another crystal's structure, and relaxing or resizing it with learned potentials", "space_group": "R-3c", "cell": {"a": 10.172, "c": 10.938}, "sites": [["Ba", "18e", 0.3665, 0, 0.25], ["Co", "6b", 0, 0, 0], ["Sc", "6a", 0, 0, 0.25], ["O", "36f", 0.0177, 0.1593, 0.3862]]}}, "values": {"formation_energy_eV_per_atom": -2.835, "energy_above_hull_meV_per_atom": 0, "band_gap_eV": 3.16, "gap_is_direct": false, "least_direct_gap_eV": 3.19, "density_g_per_cm3": 6.21, "volume_Å3_per_atom": 14.87, "magnetic_order": "none", "dimensions_of_bonding": 3, "is_polar": false, "nearest_neighbours_Å": {"Co–O": 1.98, "Sc–O": 2.14, "Ba–O": 2.66}, "neighbours": {"Ba": "8 O at 2.66 to 2.84 Å", "Co": "6 O at 1.98 Å [CoO₆ octahedron, angles 84 to 96°]", "Sc": "6 O at 2.14 Å [ScO₆ trigonal prism]", "O": "1 Co at 1.98 Å, 1 Sc at 2.14 Å (Co–O–Sc 83°) and 4 Ba at 2.66 to 2.84 Å"}, "shortest_distances_of_other_pairs_Å": {"Co–Sc": 2.74, "Ba–Co": 3.36, "Ba–Ba": 3.7, "Ba–Sc": 3.71}, "lowest_mixture_of_other_formulas": [{"formula": "Ba3Sc2O6", "space_group": "I4/mmm", "share_of_atoms": 0.5, "formation_energy_eV_per_atom": -3.405, "structure_is_from": "OQMD"}, {"formula": "Ba6Co5O13", "space_group": "C2", "share_of_atoms": 0.364, "formation_energy_eV_per_atom": -2.142, "structure_is_from": "our own calculations"}, {"formula": "Ba3CoO5", "space_group": "I4/mcm", "share_of_atoms": 0.136, "formation_energy_eV_per_atom": -2.399, "structure_is_from": "the Materials Project"}], "energy_above_that_mixture_meV_per_atom": -26}, "notes_on_the_results": {"notes": ["Through its 8 O, Ba shares faces with 4 Ba and 2 Co, edges with 4 Ba and 3 Sc, and corners with 4 Ba, 2 Co and 2 Sc. Through its 6 O, Co shares faces with 6 Ba and 2 Sc, and corners with 6 Ba. Through its 6 O, Sc shares faces with 2 Co, edges with 9 Ba, and corners with 6 Ba.", "The relaxed crystal is itself among the listed phases, one built by analogy with a form of Ca₃CoScO₆.", "This is the lowest state found from six collinear starts. With the two compared states relaxed and with the full k-points, this state lies 543 meV per Co below parallel spins. Of the final runs with clear moments, the lowest is antiferromagnetic, with moments of up to 3.0 μB, and lies 538 meV per Co above the ground state.", "Occupations of the d shells' natural orbitals, out of 1 for each spin, with U = 2.3 eV on Co: Co, 0.99 × 2, 0.98, 0.34 × 2 in both spins.", "A run that starts from free atoms' orbitals, with high parallel spins, ends instead in another insulating state with moments of 3.0 μB. That lies 70 meV per atom above the lowest state that a search of the orbitals finds, with both on a starting guess that a learned potential had relaxed and DFT hadn't.", "The band gap is indirect, from Γ to a point near k = (0.5, 0, 0.2). The least direct gap lies at Γ. Here k is in the reciprocal axes of the conventional cell."]}, "run_times": {"relaxation_and_ground_state": ["The learned potential PET-OMat, first guess at the structure, which DFT may not use (22 atoms): 13 s on 4 vCPUs (AMD EPYC).", "r²SCAN+U single point, 7 runs (22 atoms): from 9 s (3×3×3 k-mesh, light settings) to 26 s (54 k-points, spin-polarised) on 4 vCPUs (AMD EPYC), summing to 2.4 min.", "r²SCAN+U single point, 6 runs (spin-polarised): from 9 s (22 atoms, 54 k-points, light settings) to 96 s (44 atoms, 60 k-points) on 16 vCPUs (AMD EPYC), summing to 3.6 min.", "r²SCAN+U search for the lowest filling of the orbitals, 2 runs (22 atoms, spin-polarised, light settings): 8.3 min (2×2×2 k-mesh) and 15 min (3×3×3 k-mesh) on 4 vCPUs (AMD EPYC).", "r²SCAN+U relaxation, 3 runs: from 13 s (22 atoms, 54 k-points, 4 steps) to 81 s (44 atoms, 16 k-points, spin-polarised, 8 steps) on 16 vCPUs (AMD EPYC), summing to 1.8 min.", "r²SCAN+U single point with band energies, 2 runs (22 atoms, 128 k-points): 10 s (bands at 14 k-points) and 12 s (bands at 29 k-points) on 16 vCPUs (AMD EPYC).", "Together these used 3.3 vCPU-hours."]}}